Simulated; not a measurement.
{"formula": "MnZn", "space_group": "Pm-3m", "property": "magnetocrystalline anisotropy and orbital moments", "method": {"name": "r²SCAN with spin–orbit coupling, by second variation with a local stand-in for r²SCAN's exchange–correlation kernel in the spins' response", "program": "dft", "known_error": "We haven't tested its orbital moments against measurements."}, "notes": ["In the calculated order, spins are opposed in all of the Mn–Mn pairs at 3.04 Å and in none at 4.30 Å. The real crystal's pattern can be another.", "Orbital moments are means over a site's atoms, within atomic spheres, in second variation, and positive where parallel to the atom's spin.", "The finest k-mesh has 729 points, with 44 empty bands and a smearing of 0.1 eV.", "The remaining notes are on the crystal's structure and ground state.", "r²SCAN can give a metal moments that are too large, or that the real one lacks, and can choose the wrong order.", "r²SCAN's large moments on Mn made several metals' volumes over 5% too large in our tests."], "caution": "The crystal's structure or ground state is in some doubt; see the notes after the results.", "values": {"anisotropy_constant_MJ_per_m3": null, "orbital_moments_μB": {"spins along a": {"Mn": 0.002}}}, "structure": {"cell": {"a": 3.043}, "sites": [["Mn", "1a", 0, 0, 0], ["Zn", "1b", 0.5, 0.5, 0.5]], "relaxed_in": "r²SCAN", "starting_structure": "a measured one from the Crystallography Open Database"}, "ground_state": {"method": "r²SCAN", "program": "dft", "energy_above_hull_meV_per_atom": 0, "magnetic_order": "antiferromagnetic"}, "notes_on_the_results": {"notes": ["Spin–orbit coupling is added to the collinear state by second variation. In r²SCAN the spin moments within atomic spheres are Mn ±3.82 μB.", "The crystal and its order are cubic, so to second order in the coupling no direction is favoured. The fourth-order constant that is left isn't calculated. In a metal it is usually some hundredths of a MJ/m³, but can be much more where an atom has a large orbital moment.", "The remaining notes are on the crystal's structure and ground state.", "Learned potentials relaxed some other structures of this formula and put them higher, and DFT didn't calculate them, so one may still be lower."]}, "run_times": {"this_property": ["r²SCAN single point with force-theorem magnetic anisotropy (4 atoms, 9×9×9 k-mesh, spin-polarised): 6 s on 4 vCPUs (AMD EPYC)."]}}